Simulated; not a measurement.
{"formula": "SrGa2S4", "space_group": "Fddd", "property": "relaxed structure and ground state", "method": {"name": "revPBE+D3", "program": "dft", "in_general": "The crystal is relaxed with density functional theory in a plane-wave PAW code, using revPBE+D3, with spin. That is revPBE, a GGA functional, with the D3(BJ) correction for dispersion forces. DFT starts from a learned potential's guess (PET-MAD or PET-OMat) where that lies near the starting structure, and from the starting structure too where the guess goes far. A few collinear magnetic orders are tried wherever a moment survives, and the relaxation keeps the starting symmetry unless such an order lowers it. All this is at 0 K, for perfectly ordered crystals, without zero-point energy, spin–orbit coupling or a Hubbard U."}, "structure": {"origin_choice": 2, "cell": {"a": 12.158, "b": 20.376, "c": 20.602}, "sites": [["Sr", "8a", 0.125, 0.125, 0.125], ["Sr", "8b", 0.125, 0.125, 0.625], ["Sr", "16g", 0.125, 0.125, 0.373], ["Ga", "32h", 0.0853, 0.3042, 0.2498], ["Ga", "32h", 0.1238, 0.2619, 0.7505], ["S", "32h", 0.001, -0.0001, 0.9155], ["S", "32h", 0.0012, 0.2504, 0.6658], ["S", "32h", 0.0019, 0.3436, 0.4989], ["S", "32h", 0.015, 0.0805, 0.7511]], "relaxed_in": "revPBE+D3", "starting_structure": "a calculated one from the Materials Project", "before_relaxation": {"space_group": "Fddd", "origin_choice": 2, "cell": {"a": 12.242, "b": 20.575, "c": 20.993}, "sites": [["Sr", "8a", 0.125, 0.125, 0.125], ["Sr", "8b", 0.125, 0.125, 0.625], ["Sr", "16g", 0.125, 0.125, 0.3733], ["Ga", "32h", 0.0857, 0.3034, 0.2499], ["Ga", "32h", 0.1235, 0.2628, 0.7504], ["S", "32h", 0.001, 0, 0.9179], ["S", "32h", 0.0011, 0.2503, 0.6683], ["S", "32h", 0.0061, 0.3452, 0.499], ["S", "32h", 0.0149, 0.0772, 0.751]]}}, "values": {"volume_Å3_per_atom": 22.78, "density_g_per_cm3": 3.7, "formation_energy_eV_per_atom": -1.259, "band_gap_eV": 2.95, "least_direct_gap_eV": 2.96, "magnetic_order": "none"}, "notes_on_the_results": {"notes": ["Relaxed SrGa₂S₄: space group Fddd, 56 atoms in the primitive cell, 22.78 Å³ per atom, 3.70 g/cm³", "Neighbours: Sr1, Sr2 and Sr3 have 8 S at 3.05 to 3.09 Å. Ga1 and Ga2 have 4 S at 2.25 to 2.32 Å [GaS₄, with angles of 97 to 124°]. S1 and S2 have 2 Ga at 2.30 to 2.31 Å (82 to 83° apart) and 2 Sr at 3.07 to 3.09 Å. S3 and S4 have 2 Ga at 2.25 to 2.32 Å (112° apart) and 2 Sr at 3.05 to 3.06 Å. The shortest Ga–Ga distance is 3.03 Å and Sr–Ga 3.80 Å.", "Formation energy: −1.259 eV per atom, from fcc Sr (space group Fm-3m), α-Ga (space group Cmce) and orthorhombic S₈ (space group Fddd).", "Magnetism: no moments survive from a start with parallel spins.", "Band gap (revPBE+D3): 2.95 eV, indirect, from a point near k = (0, 0.67, 0) to a point near k = (0, 0.33, 0). At their nearest, the two edges' k-points lie 0.10 Å⁻¹ apart. The least direct gap is 2.96 eV, at a point near k = (0, 0.44, 0). Here k is in the reciprocal axes of the conventional cell."]}, "run_times": {"this_calculation": ["The learned potential PET-MAD, first guess at the structure, which DFT may not use (56 atoms): 9 s on 4 vCPUs (AMD EPYC).", "revPBE+D3 single point, 2 runs (56 atoms): 26 s (2×2×2 k-mesh, spin-polarised) and 39 s (32 k-points) on 16 vCPUs (Intel Xeon).", "revPBE+D3 relaxation (56 atoms, 2×2×2 k-mesh, 6 steps): 18 s on 16 vCPUs (Intel Xeon).", "revPBE+D3 single point with band energies, 3 runs (56 atoms, 2×2×2 k-mesh): from 19 s (bands at 15 k-points) to 53 s (bands at 22 k-points) on 16 vCPUs (AMD EPYC), summing to 1.8 min.", "s-dftd3, D3 dispersion energies at several volumes (56 atoms): 1 s on 4 vCPUs (AMD EPYC).", "Together these used 51 vCPU-minutes."]}}